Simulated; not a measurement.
{"formula": "Ni2AuAl", "space_group": "P4/mmm", "property": "Mössbauer parameters", "of": {"nucleus": "197Au"}, "method": {"name": "r²SCAN", "program": "dft", "known_error": "Those of linear gold(I) were 11 to 38% too small, and those of square-planar gold(III) up to 1.9 mm/s off, most of all where the measured one is near zero."}, "notes": ["Spin–orbit coupling is left out, which can move the gradients at and beside Au. In our tests it moved some heavy elements' by next to nothing, and Bi's in Bi₂Se₃ by over half."], "values": {"sites": {"Au": {"isomer_shift_mm_per_s": null, "quadrupole_splitting_mm_per_s": 0.16, "Vzz_1e21_V_per_m2": 1.52, "asymmetry": 0, "Vzz_axis": "along c"}}}, "structure": {"cell": {"a": 2.873, "c": 6.202}, "sites": [["Ni", "2g", 0, 0, 0.2813], ["Au", "1c", 0.5, 0.5, 0], ["Al", "1d", 0.5, 0.5, 0.5]], "relaxed_in": "r²SCAN", "starting_structure": "a calculated one from the Alexandria database"}, "ground_state": {"method": "r²SCAN", "program": "dft", "energy_above_hull_meV_per_atom": 71, "magnetic_order": "none"}, "notes_on_the_results": {"notes": ["The parameters are for atoms at rest. Velocities are for the γ ray of 77.3 keV. The splitting has the sign of eQVzz, for the ground level's tabulated quadrupole moment Q of +547 mb (Stone, IAEA, INDC(NDS)-0833, 2021).", "At Au the isomer shift comes out as +1.57 mm/s.", "By Löwdin's projections in the DFT code, Au's d orbitals hold 9.70 electrons, and dxy + dx²−y² − (dxz + dyz)/2 − dz² is +0.04, with z along the axis of Vzz. These counts move charge from anions to cations, so they compare only between sites with like neighbours, and to about 0.03 electron. A positive imbalance makes Vzz more positive, but uneven p orbitals, which aren't counted, often outweigh it.", "The isomer shift is against a source in Pt, from the density at the nucleus by a straight line that is fitted to the measured shifts of 12 sites. It misses those by nearly a fifth of their range, so the shift isn't given as a value.", "The remaining notes are on the crystal's structure and ground state.", "The crystal's relaxation began in space group Pmmm with 4 atoms in the primitive cell, and ended within 0.03 Å of the higher symmetry of space group P4/mmm."]}, "run_times": {"this_property": ["r²SCAN single point with electric field gradients (4 atoms, 19,200 k-points): 91 s on 4 vCPUs (Intel Xeon).", "r²SCAN single point with electric field gradients on a coarser k-mesh as a check (4 atoms, 7,200 k-points): 61 s on 4 vCPUs (Intel Xeon).", "r²SCAN single point (4 atoms, 4,046 k-points): 18 s on 4 vCPUs (Intel Xeon).", "Together these used 11 vCPU-minutes."]}}